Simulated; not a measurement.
{"property": "core-level binding energies and their shifts (XPS)", "surface": "bare bixbyite In₂O₃(111)", "species": "SiF4 (silicon tetrafluoride), after a reaction on the surface. It is split into F3Si (bonded to the surface's O) and F (bonded to the surface's In). Within the adsorbate 1 Si–F bond opened.", "structure_from": "r²SCAN+rVV10 in our DFT code relaxed it, after a search with a learned potential. That search was for the whole adsorbate and met this product on the way, so other products may lie lower, and the barrier to it wasn't calculated. In that functional it lies at -1.95 eV from the clean slab and the free adsorbate.", "series": ["Core levels of the products of the adsorption of the compounds SiX4 on bare bixbyite In₂O₃(111), changing the ligands", "Core levels of the products of the adsorption of SiF4 on bare oxides, changing the oxide", "Core levels of the products of the adsorption of SiF4 on bixbyite In₂O₃(111), changing how the surface is ended"], "slab": "The slab was cut from the bulk crystal, with 3 trilayers, of which the lowest is held. Its back is bare and relaxed. Here its cell has 72 O, 48 In, Si and 4 F in all, on 1.78 nm², which makes 0.56 of the added species per nm².", "definition": "A binding energy is the energy that takes one electron out of that atom's core shell, with the other electrons relaxed and the nuclei held, as in the main line of an X-ray photoelectron spectrum (XPS). It counts from the clean face's vacuum level, with the substrate's own lines held where they are on the clean face, as spectra are aligned in practice. A measured spectrum counts from the sample's Fermi level, and so lies several eV lower, so it's the distances between the lines here, the substrate's included, that compare with one. A shift is this line less the other, so that a positive one is a higher binding energy. Its initial-state part is the change in the depth of the shell's Kohn–Sham level without a hole, and its final-state part is the rest, which is negative where the hole is better screened. Satellites, multiplets and vibrations are left out.", "method": "Plane-wave PAW DFT in VASP 6.6.1, in r²SCAN, HSE06 and PBEsol, all on that one structure, with a cutoff of 450 eV, real-space projectors, Gaussian smearing of 0.05 eV, the Γ point, and the Coulomb kernel cut off across the vacuum. The PAW files are O, In_d, Si_GW and F. Each energy is the difference of two self-consistent total energies, with and without the hole (ΔSCF). The hole is spherical and has no spin, and the rest of the core is frozen. The runs have no spin. The electron leaves the slab. Our own classical correction turns the thin slab, with a hole in every cell, into a thick solid with one hole. It treats the hole as a charge in a layered dielectric (after Komsa and Pasquarello, Phys. Rev. Lett. 110, 095505, 2013), whose permittivity is the slab's own answer to a field in r²SCAN. With a hole the bands' fillings are held, with few or no empty bands, so VASP's warnings of too few bands and of their order are expected. The energy is minimised until a step gains under 3 meV, or for at most 16 steps (twice, if those still gain over 30), in PBEsol from the ground state's orbitals, and then in each other functional from the last one's. That aims at the state which grows out of the ground state, though where the hole pulls an empty level down, electrons can drift into it. Charges are Bader's, from critic2, and count the hole's own. They're only a rough guide to a shift, since a hole makes its atom's basin swell, and the border between two atoms of one element moves easily. So a species' gain of Bader electrons overstates what the hole draws from the slab, most of all where its atom is bonded to the surface. A bond here is a distance within about 0.4 Å of the sum of two covalent radii.", "scale": "The calculation gives only differences, so each functional is made to match one measured line of each element, which no shift depends on: Si 2p3/2 at 107.1 eV in SiH4 gas (our estimate from the 107.3 eV that Ozaki et al., 2016 give for Si 2p, which we take for the doublet's centre); F 1s at 694.31 eV in HF gas (as given by Beach, 1985); In 3d5/2 at 443.9 eV from the Fermi level in indium (as given by the X-Ray Data Booklet), with HSE06 made to match r²SCAN on InMe3 gas instead; O 1s at 539.9 eV in H2O gas (as given by Ozaki et al., 2016). ", "known_errors": "Our lab check was on OH, water and small molecules on oxides, half of them on TiO₂. r²SCAN missed 14 measured shifts between two lines of one element in one sample by 0.30 eV on average, or 11% of their mean size (HSE06 by 0.31 eV and PBEsol by 0.29 eV), and by 1.1 at most, and had the right sign in 14 of the 14 of 0.2 eV or more. It missed 4 distances between lines of unlike elements by 0.34 eV on average, or 0.16% (HSE06 by 0.26 eV and PBEsol by 0.53 eV), and by 0.5 at most. That met our own marks. It had no case like this one, with such a species on this sort of substrate, so these values' errors may be larger. The scale of In is set in a metallic crystal, and carries over to other materials less well. On such scales r²SCAN's binding energies of gases were off from measurements by -0.1 to +0.1 eV for Sn, -1.2 to -0.3 eV for Ti, -1.1 to -0.3 eV for Cr, +0.3 to +0.4 eV for Fe and +0.2 to +0.9 eV for Co (at most 0.3%), and no other element was tested. A distance between such a line and another element's has that error too, and shifts between like compounds should be surer. On the molecules by which we chose the PAW files, r²SCAN's shifts differed on average from those of all-electron PySCF, whose whole core relaxes, by 0.18 eV for Si (7%; 6 molecules; 0.11 eV in the final-state part alone), 0.03 eV for F (3%; 8 molecules; 0.01 eV in the final-state part alone), 0.04 eV for In (2%; 3 molecules; 0.08 eV in the final-state part alone) and 0.03 eV for O (2%; 8 molecules; 0.05 eV in the final-state part alone). In tests on a few insulators and semiconductors, a line moved by 0.03 eV on average and 0.16 at most with the holes twice as far apart, at the same coverage (21 holes, in PBEsol); by 0.03 eV on average and 0.10 at most with a thicker slab (9 holes, in PBEsol); by 0.01 eV on average and 0.08 at most with a finer k-mesh (15 holes, in PBEsol); by 0.03 eV on average and 0.13 at most with a cutoff of 600 eV and exact projectors (9 holes, in r²SCAN). Between our thin slabs of one compound, the distance of the substrate's own lines from each other varies by up to about 0.4 eV (0.7 in SrTiO₃). No shift of a surface species from a free molecule was checked against measurements, and such a one also has the error of the face's vacuum level. The lines are for this coverage, and include the field of the species in the other cells. In three PBEsol tests outside metals, a quarter of the coverage moved a line by 0.14 to 0.37 eV, or 14 to 27% of the species' change to the vacuum level. A line also depends on its structure: bonds 0.02 Å shorter moved one molecule's Hf 4f by 0.22 eV.", "substrate": {"about": "Its own lines are of a hole on one atom near the clean slab's middle, which is only 4 Å under its outermost atoms, moved by their initial-state shifts to the mean of that element's atoms there.", "binding_energy_eV": {"In 3d5/2": {"r²SCAN": 449.37, "HSE06": 449.38, "PBEsol": 449.3}, "O 1s": {"r²SCAN": 534.94, "HSE06": 534.9, "PBEsol": 535.11}}, "standard_deviation_of_those_atoms'_levels_in_r²SCAN_eV": {"In": 0.1, "O": 0.14}, "electronic_permittivity_in_the_slab's_middle_in_r²SCAN": 4.5, "change_of_the_vacuum_level_from_the_clean_face's_in_r²SCAN_eV": 0.29}, "lines": [{"line": "Si 2p3/2", "atom": "Si1", "which_is": "Si in F3Si, bonded to 3 F, and to O of the surface", "atoms_like_it_with_itself": 1, "bond_lengths_ang": {"F": [1.57, 1.57, 1.57], "surface O": [1.61]}, "height_over_the_clean_face's_outermost_heavy_atom_ang": 1.8, "binding_energy_eV": {"r²SCAN": 108.98, "HSE06": 109.05, "PBEsol": 108.68}, "shifts": [{"from": "free SiF4's Si bonded to 4 F", "eV": {"r²SCAN": -2.89, "HSE06": -2.93, "PBEsol": -2.91}, "initial-state_part_in_r²SCAN_eV": -1.14, "final-state_part_in_r²SCAN_eV": -1.75}], "in_r²SCAN": {"bader_charge_without_and_with_the_hole_e": [3.25, 3.56], "species'_gain_of_bader_electrons_with_the_hole": 0.31, "correction_for_the_hole's_images_already_included_eV": 1.99}}, {"line": "F 1s", "atom": "F2", "which_is": "F, bonded to 2 In of the surface", "atoms_like_it_with_itself": 1, "bond_lengths_ang": {"surface In": [2.21, 2.32]}, "height_over_the_clean_face's_outermost_heavy_atom_ang": 0.3, "binding_energy_eV": {"r²SCAN": 688.69, "HSE06": 688.56, "PBEsol": 688.64}, "shifts": [{"from": "free SiF4's F bonded to Si", "eV": {"r²SCAN": -5.88, "HSE06": -5.99, "PBEsol": -5.88}, "initial-state_part_in_r²SCAN_eV": -2.77, "final-state_part_in_r²SCAN_eV": -3.11}], "in_r²SCAN": {"bader_charge_without_and_with_the_hole_e": [-0.79, -0.03], "species'_gain_of_bader_electrons_with_the_hole": 0.23, "correction_for_the_hole's_images_already_included_eV": 1.76}}, {"line": "F 1s", "atom": "F3", "which_is": "F in F3Si, bonded to Si", "atoms_like_it_with_itself": 3, "bond_lengths_ang": {"Si": [1.57]}, "height_over_the_clean_face's_outermost_heavy_atom_ang": 2.2, "binding_energy_eV": {"r²SCAN": 692.22, "HSE06": 692.18, "PBEsol": 692.13}, "shifts": [{"from": "free SiF4's F bonded to Si", "eV": {"r²SCAN": -2.35, "HSE06": -2.37, "PBEsol": -2.4}, "initial-state_part_in_r²SCAN_eV": -0.93, "final-state_part_in_r²SCAN_eV": -1.42}], "in_r²SCAN": {"bader_charge_without_and_with_the_hole_e": [-0.83, 0.0], "species'_gain_of_bader_electrons_with_the_hole": 0.13, "range_of_the_like_atoms'_initial-state_shifts_from_this_one_eV": [-0.04, 0.06], "correction_for_the_hole's_images_already_included_eV": 2.06}}, {"line": "In 3d5/2", "atom": "In4", "which_is": "surface In bonded to 5 O, and to F of the species", "atoms_like_it_with_itself": 2, "bond_lengths_ang": {"O": [2.11, 2.13, 2.14, 2.21, 2.35], "species F": [2.21]}, "height_over_the_clean_face's_outermost_heavy_atom_ang": -0.9, "binding_energy_eV": {"r²SCAN": 449.67, "HSE06": 449.69, "PBEsol": 449.58}, "shifts": [{"from": "the substrate's own line", "eV": {"r²SCAN": 0.3, "HSE06": 0.31, "PBEsol": 0.28}, "initial-state_part_in_r²SCAN_eV": 0.07, "final-state_part_in_r²SCAN_eV": 0.23}], "in_r²SCAN": {"bader_charge_without_and_with_the_hole_e": [1.97, 2.41], "range_of_the_like_atoms'_initial-state_shifts_from_this_one_eV": [0.0, 0.26], "correction_for_the_hole's_images_already_included_eV": 1.66}}, {"line": "O 1s", "atom": "O5", "which_is": "surface O bonded to 3 In, and to Si of the species", "atoms_like_it_with_itself": 1, "bond_lengths_ang": {"In": [2.33, 2.35, 2.41], "species Si": [1.61]}, "height_over_the_clean_face's_outermost_heavy_atom_ang": 0.2, "binding_energy_eV": {"r²SCAN": 536.78, "HSE06": 536.75, "PBEsol": 536.8}, "shifts": [{"from": "the substrate's own line", "eV": {"r²SCAN": 1.84, "HSE06": 1.85, "PBEsol": 1.69}, "initial-state_part_in_r²SCAN_eV": 0.78, "final-state_part_in_r²SCAN_eV": 1.06}], "in_r²SCAN": {"bader_charge_without_and_with_the_hole_e": [-1.5, -0.89], "correction_for_the_hole's_images_already_included_eV": 1.81}}], "agreement_of_the_functionals": {"shifts_whose_sign_they_agree_on": 5, "shifts_whose_sign_they_disagree_on": 0, "their_mean_span": "0.08 eV, or 3% of the shifts' mean size"}, "clean_face's_top_atoms'_binding_energies_in_r²SCAN_eV": ["O bonded to 3 In, 0.0 Å deep: 534.11", "In bonded to 6 O, 0.8 Å deep: 448.85", "In bonded to 6 O, 1.1 Å deep: 449.18", "In bonded to 5 O, 0.9 Å deep: 449.55", "O bonded to 4 In, 1.8 Å deep: 534.76", "O bonded to 3 In, 0.4 Å deep: 534.51", "O bonded to 3 In, 0.5 Å deep: 534.94"], "structure": {"about": "In Å, with z along the outward normal. The atoms with lines are numbered, and the rest of the species and the slab's nearest atoms follow.", "cell_ang": [[14.324, 0.0, 0.0], [-7.162, 12.405, 0.0], [0.0, 0.0, 21.0]], "atoms": ["Si1 0.00 0.00 0.00", "F2 1.52 -2.38 -1.52", "F3 1.50 0.20 0.39", "In4 -0.33 -2.02 -2.67", "O5 -0.21 0.07 -1.60", "F -0.48 -1.40 0.54", "F -0.83 1.11 0.74", "O 1.24 -1.09 -3.74", "O 0.09 -3.93 -3.50", "O -2.13 -3.06 -2.13", "O -1.85 -0.84 -3.77", "In 3.22 -1.76 -2.98", "In -2.01 1.07 -2.71", "In 1.48 0.97 -3.06", "O 3.30 -3.82 -3.27", "O -0.31 1.90 -3.87", "In 1.62 -5.28 -2.91", "O 3.30 0.23 -2.33", "In -1.74 -5.06 -2.67", "In -3.70 -1.78 -2.86", "O -1.89 3.02 -1.85", "O 1.70 2.89 -2.18", "O -3.69 0.10 -1.81"]}, "run_times": ["the ground state of a slab in VASP, in PBEsol and then r²SCAN and then HSE06, with its answer to a field (125 atoms): 4,507 s on 16 vCPUs (AMD EPYC).", "a core hole of a slab in VASP, in PBEsol and then r²SCAN and then HSE06, 5 runs (125 atoms): 2,605 to 3,160 s each on 16 vCPUs (AMD EPYC)."]}